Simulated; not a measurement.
{"formula": "Sr3In(BO3)3", "space_group": "R-3", "property": "lattice thermal conductivity", "of": {"temperature_K": 300}, "method": {"name": "the phonons' Boltzmann equation with three-phonon, four-phonon and isotope scattering, and wave-like tunnelling between branches, on forces from r²SCAN", "program": "The DFT code, phono3py 4.13 and FourPhonon 1.3, with our own scripts for the force constants", "known_error": "In our test of r²SCAN near 300 K on 44 crystals that are bonded in three dimensions, it lay typically 13% above single crystals' measured values and 50% above polycrystals', and one in ten was off by a factor of 2."}, "notes": ["The crystal is taken as perfectly ordered, and any mixing of its elements on one kind of site, as in a solid solution, would usually lower the conductivity, and greatly if their masses differ widely.", "The conductivity is a mean over directions, for the perfect lattice as it is at 0 K, whether or not that survives to this temperature.", "The force constants were fitted to the forces in 48 randomly displaced supercells, with Born charges found by perturbation theory with r²SCAN.", "The strongest bonds set the cubic forces' share, which says little of a loosely held atom.", "The carriers' medians are weighted by the heat that each mode carries, and that of the free path needn't be the product of the other two. These medians follow whichever modes still carry the heat, so more scattering can raise them.", "Branches are counted from the lowest at each wavevector.", "The phonons' mesh has 135 wavevectors, and a listed mode's share of the heat is that of all its equivalent wavevectors together. The modes nearest Γ also stand for the longer waves that the mesh misses, so their shares, and those of the lowest frequencies, depend on the mesh.", "Tunnelling between branches is in the conductivity, and is left out of the shares of the heat and of the medians.", "The grains' walls are taken to scatter every phonon. The values by axis within one grain have the bulk crystal's tunnelling.", "An element's sites are numbered in the order in which the structure lists them.", "Wavevectors q are in the reciprocal axes of the conventional cell.", "The remaining notes are on the crystal's structure and ground state.", "The gap in r²SCAN is typically 20 to 30% too narrow, by our tests."], "values": {"conductivity_W_per_m_K": 1.8, "conductivity_by_axis_W_per_m_K": {"a": 1.7, "b": 1.7, "c": 2.1}, "isotopically_pure_conductivity_W_per_m_K": 1.8, "conductivity_in_100_nm_grains_W_per_m_K": 1.6, "conductivity_by_axis_within_one_100_nm_grain_W_per_m_K": {"a": 1.4, "b": 1.4, "c": 1.8}, "frequency_below_which_heat_is_carried_in_100_nm_grains_cm-1": {"50%": 55, "90%": 160}, "percent_of_heat_by_the_lowest_three_branches_in_100_nm_grains": 78, "lattice_thermal_diffusivity_mm2_per_s": 0.8, "isochoric_heat_capacity_MJ_per_m3_K": 2.3, "heat_carriers": {"median_free_path_nm": 17, "median_speed_km_per_s": 2.9, "median_lifetime_ps": 4.9, "percent_of_heat_capacity_that_carries_half_the_heat": 0.54}, "frequency_below_which_heat_is_carried_cm-1": {"50%": 52, "90%": 139}, "percent_of_heat_by_frequency_cm-1": {"0 to 50": 46, "50 to 75": 34, "75 to 100": 4, "100 to 125": 4, "125 to 150": 3, "150 to 175": 2, "175 to 200": 1, "200 to 225": 1, "225 to 250": 1, "over 250": 4}, "percent_of_heat_by_branch": {"1": 30, "2": 29, "3": 23, "4": 1, "5": 1, "6": 0, "7 to 96": 16}, "modes_that_carry_the_most_heat": [{"branch": 3, "at": "q = (1/3, 0, 0)", "equivalent_wavevectors": 6, "frequency_cm-1": 55, "speed_km_per_s": 4.8, "lifetime_ps": 5.0, "percent_of_heat": 7.9}, {"branch": 1, "at": "q = (1/3, 0, 0)", "equivalent_wavevectors": 6, "frequency_cm-1": 28, "speed_km_per_s": 2.7, "lifetime_ps": 13, "percent_of_heat": 6.7}, {"branch": 2, "at": "q = (1/3, 0, 0)", "equivalent_wavevectors": 6, "frequency_cm-1": 36, "speed_km_per_s": 3.3, "lifetime_ps": 8.6, "percent_of_heat": 6.4}, {"branch": 3, "at": "q = (0, 0, 1/5)", "equivalent_wavevectors": 2, "frequency_cm-1": 47, "speed_km_per_s": 6.2, "lifetime_ps": 9.9, "percent_of_heat": 5.7}, {"branch": 2, "at": "q = (0, 1/3, 1/5)", "equivalent_wavevectors": 6, "frequency_cm-1": 40, "speed_km_per_s": 2.9, "lifetime_ps": 11, "percent_of_heat": 5.3}, {"branch": 1, "at": "q = (0, 1/3, 1/5)", "equivalent_wavevectors": 6, "frequency_cm-1": 37, "speed_km_per_s": 3.0, "lifetime_ps": 10, "percent_of_heat": 5.0}, {"branch": 2, "at": "q = (1/3, 0, 1/5)", "equivalent_wavevectors": 6, "frequency_cm-1": 41, "speed_km_per_s": 3.0, "lifetime_ps": 8.6, "percent_of_heat": 4.0}, {"branch": 3, "at": "q = (1/3, 0, 1/5)", "equivalent_wavevectors": 6, "frequency_cm-1": 69, "speed_km_per_s": 4.7, "lifetime_ps": 3.4, "percent_of_heat": 3.9}], "heat_capacity_weighted_anharmonic_linewidth_percent_of_frequency": 3.1, "cubic_forces_at_classical_thermal_displacements_percent_of_harmonic": 13, "four_phonon_percent_of_heat_carrying_phonons_scattering": 11, "tunnelling_percent_of_conductivity": 24}, "structure": {"cell": {"a": 12.188, "c": 9.195}, "sites": [["Sr", "18f", 0.0398, 0.4696, 0.3071], ["In", "3a", 0, 0, 0], ["In", "3b", 0, 0, 0.5], ["B", "18f", 0.0566, 0.1944, 0.2348], ["O", "18f", 0.0055, 0.2634, 0.1825], ["O", "18f", 0.0327, 0.8768, 0.1457], ["O", "18f", 0.0518, 0.1711, 0.383]], "relaxed_in": "r²SCAN", "starting_structure": "a calculated one from the Materials Cloud three-dimensional crystals database, as copied in the data set Massive Atomic Diversity"}, "ground_state": {"method": "r²SCAN", "program": "dft", "energy_above_hull_meV_per_atom": 0, "magnetic_order": "none"}, "notes_on_the_results": {"notes": ["The conductivity would be 11% higher without four-phonon scattering, and unchanged in the relaxation-time approximation.", "Our own correction for the longest sound waves, which phono3py's mesh samples poorly, gives 17% of the conductivity.", "Tunnelling isn't calculated again for the mean values without four-phonon scattering, with one isotope of each element and in grains, but is held at 0.44 W/(m K).", "By the fitted force constants, the lowest optical mode at Γ is 96 cm⁻¹, moving the atoms mostly perpendicular to c, with 83% of its kinetic energy on Sr and 10% on In; and the lowest mode of the waves that double the cell, at q = (1/2, 0, 1/2), is 62 cm⁻¹, with 60% of its kinetic energy on Sr, 20% on O (11% on O3) and 17% on In (17% on In2).", "A separate calculation of its harmonic spectrum, by frozen waves, found no imaginary mode at its own wavevectors."]}, "run_times": {"this_property": ["Drawing of randomly displaced supercells: 4 s on 4 vCPUs (AMD EPYC).", "r²SCAN single point, 50 runs: from 11 s (96 atoms, 4 k-points) to 1.8 min (160 atoms, 2×2×2 k-mesh) on 16 vCPUs, summing to 16 min.", "r²SCAN single point, 2 runs (96 atoms, 2 k-points): 23 s each on 4 vCPUs (AMD EPYC).", "r²SCAN DFPT permittivity and Born charges with their ground state (32 atoms, 3×3×3 k-mesh, further k-points of its own for the field's response): 15 s on 16 vCPUs (AMD EPYC).", "phono3py and FourPhonon, phonon Boltzmann transport with three-phonon scattering and randomly sampled four-phonon processes, after a fit of force constants to given forces (32 atoms, 135 three-phonon q-points): 5.9 min on 16 vCPUs (AMD EPYC).", "Together these used 6.0 vCPU-hours."]}}